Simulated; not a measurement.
{"formula": "BaSb2Se4", "space_group": "Cmcm", "property": "electric field gradients and quadrupole couplings", "method": {"name": "r²SCAN+rVV10", "program": "dft", "known_error": "In our tests on 74 crystals, 83 quadrupole couplings of various elements lay typically 10% from the measured ones, and within 25% four times in five, though small ones can be far off."}, "notes": ["The gradients are for atoms at rest. Vzz is the tensor's principal value of largest size. A coupling is the size of eQVzz/h, for the isotope's tabulated quadrupole moment Q (Stone, IAEA, INDC(NDS)-0833, 2021). A site's number counts its element's sites in the structure's order.", "Spin–orbit coupling is left out, which can move the gradients at and beside Sb. In our tests it moved some heavy elements' by next to nothing, and Bi's in Bi₂Se₃ by over half.", "The remaining notes are on the crystal's structure and ground state.", "The ground state's two gaps alone don't show whether spin–orbit coupling has inverted the bands.", "With spin–orbit coupling a gap in r²SCAN+rVV10 is usually too narrow, unless the bands are inverted, so it needn't be nearer the real one than the gap without."], "caution": "The crystal's structure or ground state is in some doubt; see the notes after the results.", "values": {"sites": {"Ba": {"Vzz_1e21_V_per_m2": 6.53, "asymmetry": 0.25, "isotope": "137Ba", "quadrupole_coupling_size_MHz": 37.3, "highest_NQR_line_MHz": 18.8}, "Sb": {"Vzz_1e21_V_per_m2": -5.35, "asymmetry": 0.34, "Vzz_axis": "towards a neighbouring Se", "isotope": "121Sb", "quadrupole_coupling_size_MHz": 70.2, "highest_NQR_line_MHz": 20.6}, "Se1": {"Vzz_1e21_V_per_m2": -25.8, "asymmetry": 0.0}, "Se2": {"Vzz_1e21_V_per_m2": 27.5, "asymmetry": 0.58}, "Se3": {"Vzz_1e21_V_per_m2": -9.06, "asymmetry": 0.63}}}, "structure": {"cell": {"a": 4.198, "b": 13.592, "c": 14.225}, "sites": [["Ba", "4c", 0, 0.1084, 0.25], ["Sb", "8f", 0, 0.3657, 0.0673], ["Se", "4a", 0, 0, 0], ["Se", "4c", 0, 0.4334, 0.25], ["Se", "8f", 0, 0.2676, 0.6121]], "relaxed_in": "r²SCAN+rVV10", "starting_structure": "a calculated one from the Alexandria database"}, "ground_state": {"method": "r²SCAN+rVV10", "program": "dft", "energy_above_hull_meV_per_atom": 77, "magnetic_order": "none"}, "notes_on_the_results": {"notes": ["By Löwdin's projections, Sb's p orbital along the axis of Vzz holds 0.81 electrons, and the two across it 0.79 each on average. These counts move charge from anions to cations, so they compare only between sites with like neighbours, and to about 0.03 electron. In our tests an imbalance of under 0.2 electron followed the gradient poorly.", "The remaining notes are on the crystal's structure and ground state.", "The crystal lies 77 meV per atom above another structure of this formula, a measured one (COD 7222959) in space group P2_1/c.", "In r²SCAN+rVV10, a gap as narrow as this crystal's is often half the real one, or less."]}, "run_times": {"this_property": ["r²SCAN+rVV10 single point with electric field gradients (14 atoms, 96 k-points): 31 s on 4 vCPUs (AMD EPYC).", "r²SCAN+rVV10 single point (14 atoms, 96 k-points): 46 s on 4 vCPUs (AMD EPYC).", "Together these used 5.1 vCPU-minutes."]}}